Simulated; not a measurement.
{"series": "Br, at the dangling bond that H113 leaves in a stack of SiO₂ on Si(001) (model 3), and in stacks of the same bonding, by the channel's share of Ge", "what_changes": "the channel's share of Ge", "about": "These values are gathered from the members' own records, and the series may have further members that aren't given here. A pair of members is compared in the methods that have both. The methods disagree on it if two put it in opposite orders, each by more than any stated margin, and it's otherwise too close to tell if one is within that margin. Signs are counted likewise. A percentage is null where the mean size is within the margin. Agreement between methods doesn't show that they're right.", "quantities": [{"quantity": "the binding energy against the free atoms or radicals, in eV, with the Fermi level at mid-gap in the material that each member names", "methods_and_checks": [{"for": ["25%: a dangling bond on Si, backed by three O, with Si₀.₇₅Ge₀.₂₅"], "about": "Plane-wave PAW DFT, with waves that fade out about a cutoff of 510 eV and end at 561, the one k-point (¼, ¼, ¼) and 0.01 eV of Gaussian smearing. The meta-GGA r²SCAN and the screened hybrid HSE06 each relaxed all the atoms, at a fixed lattice. The learned potential PET-MAD proposed the forms. Each defect is in its lowest held charge, and a group such as OH is whole unless a note says otherwise. A layer's band edges are calculated apart, in the same functional on a k-mesh, and lined up by the potential at its inner atoms. They are the bulk material's, and lack a thin layer's confinement, though a monolayer's are those of the lone sheet. A crystal's have r²SCAN's shift from spin–orbit coupling, which nothing else has, and a glass's lie in the tails of its bands. Against 10 measured activation energies of H₂'s reaction with dangling bonds and of the H's loss, with zero-point terms, HSE06 was 0.35 eV off on average (16% of their size). That missed our marks, but beat predicting no change between like cases. The others' mean misses were: HISS 0.36 eV (17%), r²SCAN 0.39 eV (18%). At the Si and Ge of a channel, its barriers counted from H₂ in the gas were on average 0.33 eV too low (21%), and its energies to free an H atom 0.48 eV too high (18%). Some of the measured barriers count from H₂ dissolved in the oxide, which could move that first error by 0.1 eV (6%) either way. Those are all in Si, SiGe, SiC or SiO₂, and no other material's, passivant's or step's energy was checked. r²SCAN's anharmonic X–H stretches were on average 2.6% from 12 measured ones, some of them on free surfaces. That failed our check, as it did no better between like cases than predicting no change. Against 10 measured levels of dangling bonds at Si and SiC under SiO₂, HSE06 was 0.58 eV off on average (28% of the gap). That failed our check, as it did no better between like cases than predicting no change. On Si its +1/0 levels were on average 0.31 eV too low (28%), and its 0/−1 levels 0.13 eV too high (12%). On SiC those of a C adatom over a second-layer C, which may not be the measured centre, were 2.01 eV too high (62%). Against 46 measured levels of main-group defects in bulk crystals, placed in the middle of such stacks' channels, HSE06 gave a value for 43, and was 0.13 eV off on average (7% of the gap). That missed our marks, but beat predicting no change between like cases. Against 24 measured levels of transition metals placed likewise, HSE06 was 0.18 eV off on average (13% of the gap). That passed our check. Against 9 measured levels in insulators, which are less surely assigned, HSE06 gave a value for 7, and was 0.54 eV off on average (8% of the insulator's calculated gap), mostly too low. That missed our marks, but beat predicting no change between like cases. Against 36 measured valence offsets at insulators, HSE06 was 0.73 eV off on average (36% of their size), mostly too low. That missed our marks, but beat predicting no change between like cases. HSE06's isotropic hyperfine couplings were a median of 22% from 9 measured ones. That missed our marks, but beat predicting no change between like cases. On SiO₂ on strained Si₀.₇₅Ge₀.₂₅(001): The disorder of so small a cell leaves a built-in field of about 0.5 V/nm in the film, in HSE06, which shifts its levels with depth. The alloy's order has two planes of pure Si and two of half Ge in turn, which a trend with depth will follow. The three planes beside interface 2 have no Ge."}, {"for": ["50%: a dangling bond on Si, backed by three O, with Si₀.₅Ge₀.₅"], "about": "Plane-wave PAW DFT, with waves that fade out about a cutoff of 510 eV and end at 561, the one k-point (¼, ¼, ¼) and 0.01 eV of Gaussian smearing. The meta-GGA r²SCAN and the screened hybrid HSE06 each relaxed all the atoms, at a fixed lattice. The learned potential PET-MAD proposed the forms. Each defect is in its lowest held charge, and a group such as OH is whole unless a note says otherwise. A layer's band edges are calculated apart, in the same functional on a k-mesh, and lined up by the potential at its inner atoms. They are the bulk material's, and lack a thin layer's confinement, though a monolayer's are those of the lone sheet. A crystal's have r²SCAN's shift from spin–orbit coupling, which nothing else has, and a glass's lie in the tails of its bands. Against 10 measured activation energies of H₂'s reaction with dangling bonds and of the H's loss, with zero-point terms, HSE06 was 0.35 eV off on average (16% of their size). That missed our marks, but beat predicting no change between like cases. The others' mean misses were: HISS 0.36 eV (17%), r²SCAN 0.39 eV (18%). At the Si and Ge of a channel, its barriers counted from H₂ in the gas were on average 0.33 eV too low (21%), and its energies to free an H atom 0.48 eV too high (18%). Some of the measured barriers count from H₂ dissolved in the oxide, which could move that first error by 0.1 eV (6%) either way. Those are all in Si, SiGe, SiC or SiO₂, and no other material's, passivant's or step's energy was checked. r²SCAN's anharmonic X–H stretches were on average 2.6% from 12 measured ones, some of them on free surfaces. That failed our check, as it did no better between like cases than predicting no change. Against 10 measured levels of dangling bonds at Si and SiC under SiO₂, HSE06 was 0.58 eV off on average (28% of the gap). That failed our check, as it did no better between like cases than predicting no change. On Si its +1/0 levels were on average 0.31 eV too low (28%), and its 0/−1 levels 0.13 eV too high (12%). On SiC those of a C adatom over a second-layer C, which may not be the measured centre, were 2.01 eV too high (62%). Against 46 measured levels of main-group defects in bulk crystals, placed in the middle of such stacks' channels, HSE06 gave a value for 43, and was 0.13 eV off on average (7% of the gap). That missed our marks, but beat predicting no change between like cases. Against 24 measured levels of transition metals placed likewise, HSE06 was 0.18 eV off on average (13% of the gap). That passed our check. Against 9 measured levels in insulators, which are less surely assigned, HSE06 gave a value for 7, and was 0.54 eV off on average (8% of the insulator's calculated gap), mostly too low. That missed our marks, but beat predicting no change between like cases. Against 36 measured valence offsets at insulators, HSE06 was 0.73 eV off on average (36% of their size), mostly too low. That missed our marks, but beat predicting no change between like cases. HSE06's isotropic hyperfine couplings were a median of 22% from 9 measured ones. That missed our marks, but beat predicting no change between like cases. For SiO₂ on strained Si₀.₅Ge₀.₅(001), the HSE06 barrier for electrons from Si₀.₅Ge₀.₅ into amorphous SiO₂, as a mean over its interfaces, is 0.70 eV (23%) under one laboratory's measurement. On SiO₂ on strained Si₀.₅Ge₀.₅(001): The disorder of so small a cell leaves a built-in field of about 0.5 V/nm in the film, in HSE06, which shifts its levels with depth."}], "members": [{"member": "25%: a dangling bond on Si, backed by three O, with Si₀.₇₅Ge₀.₂₅", "note": "The stack was built round an H atom at this site, so a larger passivant may have less room than one that was there as the insulator grew. Bare: In r²SCAN the search found a lower electronic state for charge −1, whose energy is given without a relaxation of its own. Bare: In charge 0 the atoms ended in different forms in HSE06 and r²SCAN, so part of their difference is one of structure.", "HSE06": 4.19, "HISS": 4.22, "r²SCAN": 4.33}, {"member": "50%: a dangling bond on Si, backed by three O, with Si₀.₅Ge₀.₅", "note": "The stack was built round an H atom at this site, so a larger passivant may have less room than one that was there as the insulator grew.", "HSE06": 4.2, "HISS": 4.23, "r²SCAN": 4.32}], "agreement": {"margin": 0.05, "all methods": {"on_each_member's_sign": {"agree": 2, "disagree": 0}, "on_each_pair's_order": {"agree": 0, "disagree": 0, "too_close_to_tell": 1}}, "HISS against HSE06": {"on_each_member's_sign": {"agree": 2, "disagree": 0}, "on_each_pair's_order": {"agree": 0, "disagree": 0, "too_close_to_tell": 1}, "mean_difference": 0.03, "mean_absolute_difference_as_percent_of_the_mean_size": 0.7, "mean_absolute_difference_in_changes_between_members_as_percent_of_their_mean_size": null}, "r²SCAN against HSE06": {"on_each_member's_sign": {"agree": 2, "disagree": 0}, "on_each_pair's_order": {"agree": 0, "disagree": 0, "too_close_to_tell": 1}, "mean_difference": 0.13, "mean_absolute_difference_as_percent_of_the_mean_size": 3.1, "mean_absolute_difference_in_changes_between_members_as_percent_of_their_mean_size": null}}}, {"quantity": "the energy that passivation takes up, in eV, with atoms exchanged with their elements and the Fermi level at mid-gap in the material that each member names", "methods_and_checks": [{"for": ["25%: a dangling bond on Si, backed by three O, with Si₀.₇₅Ge₀.₂₅"], "about": "Plane-wave PAW DFT, with waves that fade out about a cutoff of 510 eV and end at 561, the one k-point (¼, ¼, ¼) and 0.01 eV of Gaussian smearing. The meta-GGA r²SCAN and the screened hybrid HSE06 each relaxed all the atoms, at a fixed lattice. The learned potential PET-MAD proposed the forms. Each defect is in its lowest held charge, and a group such as OH is whole unless a note says otherwise. A layer's band edges are calculated apart, in the same functional on a k-mesh, and lined up by the potential at its inner atoms. They are the bulk material's, and lack a thin layer's confinement, though a monolayer's are those of the lone sheet. A crystal's have r²SCAN's shift from spin–orbit coupling, which nothing else has, and a glass's lie in the tails of its bands. Against 10 measured activation energies of H₂'s reaction with dangling bonds and of the H's loss, with zero-point terms, HSE06 was 0.35 eV off on average (16% of their size). That missed our marks, but beat predicting no change between like cases. The others' mean misses were: HISS 0.36 eV (17%), r²SCAN 0.39 eV (18%). At the Si and Ge of a channel, its barriers counted from H₂ in the gas were on average 0.33 eV too low (21%), and its energies to free an H atom 0.48 eV too high (18%). Some of the measured barriers count from H₂ dissolved in the oxide, which could move that first error by 0.1 eV (6%) either way. Those are all in Si, SiGe, SiC or SiO₂, and no other material's, passivant's or step's energy was checked. r²SCAN's anharmonic X–H stretches were on average 2.6% from 12 measured ones, some of them on free surfaces. That failed our check, as it did no better between like cases than predicting no change. Against 10 measured levels of dangling bonds at Si and SiC under SiO₂, HSE06 was 0.58 eV off on average (28% of the gap). That failed our check, as it did no better between like cases than predicting no change. On Si its +1/0 levels were on average 0.31 eV too low (28%), and its 0/−1 levels 0.13 eV too high (12%). On SiC those of a C adatom over a second-layer C, which may not be the measured centre, were 2.01 eV too high (62%). Against 46 measured levels of main-group defects in bulk crystals, placed in the middle of such stacks' channels, HSE06 gave a value for 43, and was 0.13 eV off on average (7% of the gap). That missed our marks, but beat predicting no change between like cases. Against 24 measured levels of transition metals placed likewise, HSE06 was 0.18 eV off on average (13% of the gap). That passed our check. Against 9 measured levels in insulators, which are less surely assigned, HSE06 gave a value for 7, and was 0.54 eV off on average (8% of the insulator's calculated gap), mostly too low. That missed our marks, but beat predicting no change between like cases. Against 36 measured valence offsets at insulators, HSE06 was 0.73 eV off on average (36% of their size), mostly too low. That missed our marks, but beat predicting no change between like cases. HSE06's isotropic hyperfine couplings were a median of 22% from 9 measured ones. That missed our marks, but beat predicting no change between like cases. On SiO₂ on strained Si₀.₇₅Ge₀.₂₅(001): The disorder of so small a cell leaves a built-in field of about 0.5 V/nm in the film, in HSE06, which shifts its levels with depth. The alloy's order has two planes of pure Si and two of half Ge in turn, which a trend with depth will follow. The three planes beside interface 2 have no Ge."}, {"for": ["50%: a dangling bond on Si, backed by three O, with Si₀.₅Ge₀.₅"], "about": "Plane-wave PAW DFT, with waves that fade out about a cutoff of 510 eV and end at 561, the one k-point (¼, ¼, ¼) and 0.01 eV of Gaussian smearing. The meta-GGA r²SCAN and the screened hybrid HSE06 each relaxed all the atoms, at a fixed lattice. The learned potential PET-MAD proposed the forms. Each defect is in its lowest held charge, and a group such as OH is whole unless a note says otherwise. A layer's band edges are calculated apart, in the same functional on a k-mesh, and lined up by the potential at its inner atoms. They are the bulk material's, and lack a thin layer's confinement, though a monolayer's are those of the lone sheet. A crystal's have r²SCAN's shift from spin–orbit coupling, which nothing else has, and a glass's lie in the tails of its bands. Against 10 measured activation energies of H₂'s reaction with dangling bonds and of the H's loss, with zero-point terms, HSE06 was 0.35 eV off on average (16% of their size). That missed our marks, but beat predicting no change between like cases. The others' mean misses were: HISS 0.36 eV (17%), r²SCAN 0.39 eV (18%). At the Si and Ge of a channel, its barriers counted from H₂ in the gas were on average 0.33 eV too low (21%), and its energies to free an H atom 0.48 eV too high (18%). Some of the measured barriers count from H₂ dissolved in the oxide, which could move that first error by 0.1 eV (6%) either way. Those are all in Si, SiGe, SiC or SiO₂, and no other material's, passivant's or step's energy was checked. r²SCAN's anharmonic X–H stretches were on average 2.6% from 12 measured ones, some of them on free surfaces. That failed our check, as it did no better between like cases than predicting no change. Against 10 measured levels of dangling bonds at Si and SiC under SiO₂, HSE06 was 0.58 eV off on average (28% of the gap). That failed our check, as it did no better between like cases than predicting no change. On Si its +1/0 levels were on average 0.31 eV too low (28%), and its 0/−1 levels 0.13 eV too high (12%). On SiC those of a C adatom over a second-layer C, which may not be the measured centre, were 2.01 eV too high (62%). Against 46 measured levels of main-group defects in bulk crystals, placed in the middle of such stacks' channels, HSE06 gave a value for 43, and was 0.13 eV off on average (7% of the gap). That missed our marks, but beat predicting no change between like cases. Against 24 measured levels of transition metals placed likewise, HSE06 was 0.18 eV off on average (13% of the gap). That passed our check. Against 9 measured levels in insulators, which are less surely assigned, HSE06 gave a value for 7, and was 0.54 eV off on average (8% of the insulator's calculated gap), mostly too low. That missed our marks, but beat predicting no change between like cases. Against 36 measured valence offsets at insulators, HSE06 was 0.73 eV off on average (36% of their size), mostly too low. That missed our marks, but beat predicting no change between like cases. HSE06's isotropic hyperfine couplings were a median of 22% from 9 measured ones. That missed our marks, but beat predicting no change between like cases. For SiO₂ on strained Si₀.₅Ge₀.₅(001), the HSE06 barrier for electrons from Si₀.₅Ge₀.₅ into amorphous SiO₂, as a mean over its interfaces, is 0.70 eV (23%) under one laboratory's measurement. On SiO₂ on strained Si₀.₅Ge₀.₅(001): The disorder of so small a cell leaves a built-in field of about 0.5 V/nm in the film, in HSE06, which shifts its levels with depth."}], "members": [{"member": "25%: a dangling bond on Si, backed by three O, with Si₀.₇₅Ge₀.₂₅", "note": "The stack was built round an H atom at this site, so a larger passivant may have less room than one that was there as the insulator grew. Bare: In r²SCAN the search found a lower electronic state for charge −1, whose energy is given without a relaxation of its own. Bare: In charge 0 the atoms ended in different forms in HSE06 and r²SCAN, so part of their difference is one of structure.", "HSE06": -3.06, "HISS": -3.16, "r²SCAN": -3.18}, {"member": "50%: a dangling bond on Si, backed by three O, with Si₀.₅Ge₀.₅", "note": "The stack was built round an H atom at this site, so a larger passivant may have less room than one that was there as the insulator grew.", "HSE06": -3.06, "HISS": -3.17, "r²SCAN": -3.17}], "agreement": {"margin": 0.05, "all methods": {"on_each_member's_sign": {"agree": 2, "disagree": 0}, "on_each_pair's_order": {"agree": 0, "disagree": 0, "too_close_to_tell": 1}}, "HISS against HSE06": {"on_each_member's_sign": {"agree": 2, "disagree": 0}, "on_each_pair's_order": {"agree": 0, "disagree": 0, "too_close_to_tell": 1}, "mean_difference": -0.105, "mean_absolute_difference_as_percent_of_the_mean_size": 3.4, "mean_absolute_difference_in_changes_between_members_as_percent_of_their_mean_size": null}, "r²SCAN against HSE06": {"on_each_member's_sign": {"agree": 2, "disagree": 0}, "on_each_pair's_order": {"agree": 0, "disagree": 0, "too_close_to_tell": 1}, "mean_difference": -0.115, "mean_absolute_difference_as_percent_of_the_mean_size": 3.8, "mean_absolute_difference_in_changes_between_members_as_percent_of_their_mean_size": null}}}]}